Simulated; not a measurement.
{"formula": "Fr2LiPmI6", "space_group": "Fm-3m", "property": "refractive index and optical absorption", "method": {"name": "r²SCAN+rVV10 by independent particles, moved to HSE06's gap, without excitons, local fields, phonons or spin–orbit coupling", "program": "our DFT code", "known_error": "We have no test with 4f electrons held in the core, and in our tests on 54 other crystals with direct gaps over 1.2 eV, it missed the refractive index measured below the gap by 3% on average."}, "notes": ["If p, d or f levels of I form a band edge, spin–orbit coupling mixes them, which can brighten a weak or forbidden transition, though not one that parity forbids. The 4f electrons of Pm are held in the core, so every transition from or to them is missing, and the real crystal can absorb light below these onsets.", "The onsets share the error of HSE06's gap. In our tests on six semiconductors with 4f electrons in the core, HSE06's gap was narrower than the measured one, mostly an edge of absorption, by 0.35 eV on average and by up to 0.6.", "The remaining notes are on the crystal's structure and ground state.", "Nearly all the compounds of Fr from which the hull is built are copies of like elements' compounds, so a missing competing phase is likelier than usual.", "Pm is calculated as trivalent, with its 4f electrons held in the core, so their moment and levels are left out. Its PAW file is pslibrary's, regenerated with an added f projector that was set by agreement with VASP.", "The gap in r²SCAN+rVV10 is usually too narrow, but the 4f levels that are left out, above all Pr's and Tb's, can really lie inside a wide gap, and make the real one narrower still.", "With spin–orbit coupling a gap in r²SCAN+rVV10 is usually too narrow, so it needn't be nearer the real one than the gap without.", "The ground state's values with spin–orbit coupling are our DFT code's without it, plus the changes that VASP finds in r²SCAN, since our DFT code can't add it with our PAW files that hold 4f electrons in the core."], "caution": "Some of these results are doubtful; see the notes after them.", "structure": {"cell": {"a": 12.009}, "sites": [["Fr", "8c", 0.25, 0.25, 0.25], ["Li", "4a", 0, 0, 0], ["Pm", "4b", 0.5, 0.5, 0.5], ["I", "24e", 0.2448, 0, 0]], "relaxed_in": "r²SCAN+rVV10", "starting_structure": "a guess, made by putting other elements into another crystal's structure, with its cell estimated from like compounds, by learned potentials and a fit to DFT's volumes"}, "values": {"refractive_index_at_long_wavelengths": 1.97, "electronic_permittivity": 3.89, "refractive_index_at_589_nm": 2.05, "abbe_number": 18, "onset_of_direct_absorption_at_1_per_μm_eV": 4.07, "onset_above_band_gap_eV": 0.16, "onset_of_direct_absorption_at_10_per_μm_eV": 4.26, "direct_absorption_at_589_nm_per_μm": 0, "efficiency_of_an_ideal_solar_cell_0.5_μm_thick_by_direct_absorption_percent": 0.0}, "ground_state": {"method": "r²SCAN+rVV10", "program": "our DFT code", "energy_above_hull_meV_per_atom": 0, "magnetic_order_without_4f_moments": "none"}, "notes_on_the_results": {"notes": ["Every transition is moved up by 0.57 eV, which makes the least direct gap 3.91 eV, as in HSE06. That is also its band gap.", "The transition across r²SCAN+rVV10's least direct gap, at Γ, is forbidden or nearly so: its Kane energy 2|p|²/m is under 0.01 eV. The first transition at that point whose mean Kane energy is 1 eV or more lies 0.25 eV higher.", "Up to 11 eV, the mean ε₂, smoothed by 0.1 eV, has peaks of 5.1 at 4.5 eV, 6.9 at 7.2 eV and 3.6 at 10.1 eV.", "Spin–orbit coupling, which is left out, narrows the least direct gap by an estimated 0.24 eV, and may move the onsets by as much.", "The remaining notes are on the crystal's structure and ground state.", "The ground state's band edges weren't searched for again with spin–orbit coupling, so its gap with that may be too wide."]}, "run_times": {"this_property": ["Our DFT code, HSE06 single point with band energies (10 atoms, 16 k-points, bands at 2 k-points): 73 s on 32 vCPUs (Intel Xeon).", "Our DFT code, r²SCAN+rVV10 single point with independent-particle optics, 2 runs (10 atoms, 4×4×4 k-mesh): 85 s (1 k-point for the optics, 33 empty bands) and 4.9 min (77 empty bands, k·p interpolation between the k-points) on 4 vCPUs (Intel Xeon).", "Together these used 64 vCPU-minutes."]}}